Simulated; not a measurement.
{"formula": "RaPd(SeO3)2", "space_group": "C2/c", "property": "electric field gradients and quadrupole couplings", "method": {"name": "r²SCAN", "program": "dft", "known_error": "In our tests on 74 crystals, 83 quadrupole couplings of various elements lay typically 10% from the measured ones, and within 25% four times in five, though small ones can be far off."}, "notes": ["The gradients are for atoms at rest. Vzz is the tensor's principal value of largest size. A coupling is the size of eQVzz/h, for the isotope's tabulated quadrupole moment Q (Stone, IAEA, INDC(NDS)-0833, 2021). A site's number counts its element's sites in the structure's order.", "We haven't compared a gradient at Ra with measurement, so the known error doesn't cover it.", "The values leave out spin–orbit coupling.", "The remaining notes are on the crystal's structure and ground state.", "Nearly all the compounds of Ra from which the hull is built are copies of like elements' compounds, so a missing competing phase is likelier than usual.", "In our tests on compounds of Rh, Ir, Pd, Pt or Au with oxygen or a halogen, the gap in r²SCAN was typically 30 to 50% narrower than HSE06's, which may itself be too wide."], "caution": "Some of these results are doubtful; see the notes after them.", "structure": {"cell": {"a": 8.369, "b": 5.254, "c": 16.349, "beta": 91.38}, "sites": [["Ra", "4e", 0, 0.0194, 0.25], ["Pd", "4a", 0, 0, 0], ["Se", "8f", 0.1312, 0.4914, 0.0909], ["O", "8f", 0.0294, 0.224, 0.5986], ["O", "8f", 0.032, 0.2878, 0.4196], ["O", "8f", 0.1778, 0.4533, 0.1906]], "relaxed_in": "r²SCAN", "starting_structure": "a guess, made by putting other elements into another crystal's structure, with its cell estimated from like compounds, by learned potentials and a fit to DFT's volumes"}, "values": {"sites": {"Ra": {"Vzz_1e21_V_per_m2": -13.4, "asymmetry": 0.35}, "Pd": {"Vzz_1e21_V_per_m2": null}, "Se": {"Vzz_1e21_V_per_m2": -34.0, "asymmetry": 0.11}, "O1": {"Vzz_1e21_V_per_m2": 12.8, "asymmetry": 0.69, "Vzz_axis": "towards a neighbouring Se", "isotope": "17O", "quadrupole_coupling_size_MHz": 7.95, "highest_NQR_line_MHz": 2.21}, "O2": {"Vzz_1e21_V_per_m2": 12.3, "asymmetry": 0.82, "Vzz_axis": "towards a neighbouring Se", "isotope": "17O", "quadrupole_coupling_size_MHz": 7.62, "highest_NQR_line_MHz": 2.08}, "O3": {"Vzz_1e21_V_per_m2": 14.1, "asymmetry": 0.11, "Vzz_axis": "towards a neighbouring Se", "isotope": "17O", "quadrupole_coupling_size_MHz": 8.74, "highest_NQR_line_MHz": 2.62}}}, "ground_state": {"method": "r²SCAN", "program": "dft", "energy_above_hull_meV_per_atom": 2, "magnetic_order": "none"}, "notes_on_the_results": {"notes": ["In 10²¹ V/m², Vzz comes out as −16.3 (asymmetry 0.14) at Pd. That isn't given as a value, since it's what is left of large parts that cancel, on which our codes have disagreed.", "By Löwdin's projections, O1's p orbital along the axis of Vzz holds 1.40 electrons, and the two across it 1.76 each on average; O2's p orbital along the axis of Vzz holds 1.41 electrons, and the two across it 1.76 each on average; O3's p orbital along the axis of Vzz holds 1.38 electrons, and the two across it 1.78 each on average. These counts move charge from anions to cations, so they compare only between sites with like neighbours, and to about 0.03 electron. In our tests such counts followed large changes of a gradient, but not always those of about 10%.", "Where the asymmetry is near 1, Vzz's sign and axis say little."]}, "run_times": {"this_property": ["r²SCAN single point with electric field gradients (20 atoms, 120 k-points): 29 s on 16 vCPUs (Intel Xeon).", "r²SCAN single point (20 atoms, 120 k-points): 71 s on 16 vCPUs (Intel Xeon).", "Together these used 27 vCPU-minutes."]}}